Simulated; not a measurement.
{"formula": "Cu2O", "space_group": "Pn-3m", "property": "a dopant's or impurity's charge states, levels and formation energy", "of": {"defect": "Ge on Cu's site"}, "series": ["Guests on Cu's site in Cu2O (Pn-3m)", "Ge on Cu's site in different crystals"], "results": {"r²SCAN": {"method": {"name": "r²SCAN supercell at one k-point, searched from several starting structures in PBEsol, corrected for its size, and set against HSE06's band edges, with the energies of the states that are stable or nearly so from a larger supercell of 120 atoms", "program": "VASP 6.6.1 for the supercells and the alignment of the band edges, and our DFT code for the host's permittivities, gap in HSE06 and competing phases, with our own scripts for the search, the relaxations and the size correction", "known_error": "As it's run here, against 16 measured levels of s and p elements on a site (12 in Si or Ge), this method was 0.09 eV off on average, or 7% of the gap (34% at worst), where guessing mid-gap is 31% off. That passed our mark. It gave no value for 2 more. The tests of the method as it's run here weren't blind: the calculation, and our rules for which values count, were refined after results on those cases had been seen, though nothing was fitted to them. Formation energies were checked only for 8 interstitial 3d metals in Si, and were 0.43 eV (16%) from measured ones on average, and mostly too low.", "formation_energies": "They are VASP's, all raised by 0.04 eV, which is our DFT code's difference from it on single points at a charge of +1, each with its own elements. That is because VASP's PAW files here are lighter."}, "values": {"host_band_gap_in_HSE06_eV": 2.03, "stable_charges": [1, -1], "transition_levels": [{"charges": "+1/-1", "above_valence_band_eV": 1.35, "below_conduction_band_eV": 0.68}], "formation_energy_with_fermi_level_at_valence_band_top_eV": {"+1": 2.12, "0": 3.58, "-1": 4.82}, "formation_energy_with_fermi_level_in_mid_gap_eV": 3.14, "growth_for_these_energies": {"favours_the_defect": "most", "chemical_potentials_from_elements_at_0_K_eV": {"Ge": -2.31, "Cu": 0.0}, "in_equilibrium_with": ["the phases into which the crystal would decompose, in its place", "elemental Cu", "solid CuO from the Materials Project", "solid GeO₂ from the Materials Project"]}}, "bader_charges": {"method": "Bader's partition of r²SCAN's density in our DFT code, on VASP's structures and spins, in units of e. They are usually much smaller than formal charges.", "by_the_cell's_charge": {"+1": {"guest": 0.9, "atom_that_it_replaces": 0.57, "nearest_neighbours": [{"element": "O", "count": 2, "mean_charge": -1.17, "in_the_perfect_crystal": -1.15}]}, "−1": {"guest": 0.94, "atom_that_it_replaces": 0.57, "nearest_neighbours": [{"element": "O", "count": 2, "mean_charge": -1.2, "in_the_perfect_crystal": -1.15}]}}}, "second_code": {"method": "Our DFT code repeated the stable states in r²SCAN as single points on VASP's structures and spins, with its own PAW files and its own energies of the elements. It then searched each for a lower electronic state, with the spin free and the atoms held. The structures, the band edges, any change in a larger supercell and any hydrogen-like estimate are taken from the first calculation, so those aren't checked.", "levels_above_valence_band": {"(+1/−1)": {"VASP_eV": 1.35, "dft_eV": 1.39, "difference_as_percent_of_the_gap": 2.1}}, "formation_energy_from_the_elements_in_mid_gap": {"VASP_eV": 0.79, "dft_eV": 0.83, "difference_as_percent": 4.8}, "search_by_charge": {"+1": "It found no state more than 0.05 eV lower.", "−1": "It found no state more than 0.05 eV lower."}}}, "HSE06": {"method": {"name": "HSE06 supercell at one k-point, with the atoms relaxed from where r²SCAN left them after a search in PBEsol, and corrected for its size, with r²SCAN's changes of energy in a larger supercell of 120 atoms", "program": "Our DFT code, after the semilocal runs in VASP 6.6.1, with our own scripts for the search, the relaxations and the size correction", "known_error": "As it's run here, against 18 measured levels of s and p elements on a site (13 in Si or Ge), this method was 0.08 eV off on average, or 9% of the gap (36% at worst), and mostly too high, where guessing mid-gap is 32% off. That passed our mark. The tests of the method as it's run here weren't blind: the calculation, and our rules for which values count, were refined after results on those cases had been seen, though nothing was fitted to them."}, "values": {"host_band_gap_eV": 2.03, "stable_charges": [1, -1], "further_charges_may_be_stable": true, "transition_levels": [{"charges": "+1/-1", "above_valence_band_eV": 1.4, "below_conduction_band_eV": 0.63}]}}, "DD-RSH-CAM": {"method": {"name": "DD-RSH-CAM supercell at one k-point, with the atoms relaxed from where r²SCAN left them after a search in PBEsol, and also from where the other hybrid did, and corrected for its size, with r²SCAN's changes of energy in a larger supercell of 120 atoms", "program": "Our DFT code, after the semilocal runs in VASP 6.6.1, with our own scripts for the search, the relaxations and the size correction", "known_error": "As it's run here, against 16 measured levels of s and p elements on a site (13 in Si or Ge), this method was 0.10 eV off on average, or 10% of the gap (42% at worst), and mostly too high, where guessing mid-gap is 31% off. That passed our mark. It gave no value for 2 more. The tests of the method as it's run here weren't blind: the calculation, and our rules for which values count, were refined after results on those cases had been seen, though nothing was fitted to them."}, "values": {"host_band_gap_eV": 2.34, "stable_charges": null, "transition_levels": [{"charges": "+1/0", "above_valence_band_eV": null, "below_conduction_band_eV": null}, {"charges": "0/-1", "above_valence_band_eV": null, "below_conduction_band_eV": null}]}}}, "formation_energy_from_the_elements_in_mid_gap": {"about": "The guest comes from its element at 0 K, and any atom that it replaces returns to its own, so no compound limits their chemical potentials. The Fermi level is in the middle of HSE06's gap, and each method has its own lowest charge there. The elements have r²SCAN's structures and magnetic orders in each method, but for weak moments and moves worth under 0.05 eV, and any change that r²SCAN found in a larger supercell is added in each. Unless it's noted otherwise, the r²SCAN and rev-vdW-DF2 values are VASP's, shifted by our DFT code's difference from it on single points in r²SCAN. The HSE06 value comes from the same code and supercells as its levels, with no dispersion forces. The rev-vdW-DF2 value comes from single points in VASP on r²SCAN's structures and spins, at each charge within 0.5 eV of the lowest in r²SCAN. HSE06's and rev-vdW-DF2's formation energies haven't been checked against measurements.", "r²SCAN": {"program": "VASP, shifted towards our DFT code", "charge": 1, "energy_eV": 0.83}, "HSE06": {"program": "our DFT code", "charge": 1, "energy_eV": 1.43, "by_charge_with_fermi_level_at_valence_band_top_eV": {"+1": 0.41, "−1": 3.22}}, "rev-vdW-DF2": {"program": "VASP, shifted towards our DFT code", "charge": 1, "energy_eV": 0.53}, "agreement": {"on_the_sign": "they agree", "spread_eV": 0.9, "spread_as_percent_of_the_mean_size": 97}}, "explaining_quantities": {"about": "These are for the first supercell, and the charges that came out stable, except those whose energy is only an estimate. Each functional relaxes from the last one's structure, and stops once it's predicted to gain under 8 meV more (16 in r²SCAN, after its first step), so distances may be a few hundredths of an Å off its own minimum, or still the last one's. One k-point can split bonds that should be equal, by as much as 6% for a soft centre in a narrow gap, and so a splitting of that size doesn't show a real distortion. A guest's move off its site may be false too. Orbitals are Kohn–Sham ones at the supercell's one k-point, which misses the band edges, and count from that functional's own valence-band top with no correction for the cell's charge, so they aren't transition levels. The nearest atoms needn't all be bonded.", "host_band_edges_on_r²SCAN's_structure_with_the_mean_potentials_aligned": {"r²SCAN": {"valence_band_top_eV": 0.0, "conduction_band_bottom_eV": 0.79}, "HSE06": {"valence_band_top_eV": -0.82, "conduction_band_bottom_eV": 1.21}}, "host_static_permittivity_in_r²SCAN_principal_values": [9.2, 9.2, 9.2], "r²SCAN": {"moments_and_shares": "within VASP's atomic spheres", "nearest_atoms_of_the_replaced_atom_Å": {"O": [1.84, 1.84]}, "by_charge": {"+1": {"nearest_atoms_Å": {"O": [2.0, 2.0]}, "guest_off_its_site_Å": 0.64, "largest_move_of_a_host_atom_Å": 0.27, "the_cell's_moment_μB": 0, "highest_filled_orbital": {"eV": -0.16, "percent_on_the_guest": 0}, "lowest_empty_orbital": {"eV": 0.96, "percent_on_the_guest": 21}}, "-1": {"nearest_atoms_Å": {"O": [1.76, 2.11]}, "guest_off_its_site_Å": 0.56, "largest_move_of_a_host_atom_Å": 1.68, "the_cell's_moment_μB": 0, "highest_filled_orbital": {"eV": 0.25, "percent_on_the_guest": 3}, "lowest_empty_orbital": {"eV": 1.07, "percent_on_the_guest": 14}}}}, "HSE06": {"moments_and_shares": "Hirshfeld's and Voronoi's, in our DFT code", "nearest_atoms_of_the_replaced_atom_Å": {"O": [1.84, 1.84]}, "by_charge": {"+1": {"nearest_atoms_Å": {"O": [1.95, 1.95]}, "guest_off_its_site_Å": 0.66, "largest_move_of_a_host_atom_Å": 0.28, "the_cell's_moment_μB": 0, "highest_filled_orbital": {"eV": -0.17, "percent_on_the_guest": 1}, "lowest_empty_orbital": {"eV": 1.92, "percent_on_the_guest": 31}}, "-1": {"nearest_atoms_Å": {"O": [1.73, 2.03]}, "guest_off_its_site_Å": 0.49, "largest_move_of_a_host_atom_Å": 1.7, "the_cell's_moment_μB": 0, "highest_filled_orbital": {"eV": 0.58, "percent_on_the_guest": 5}, "lowest_empty_orbital": {"eV": 2.1, "percent_on_the_guest": 23}}}}, "DD-RSH-CAM": {"moments_and_shares": "Hirshfeld's and Voronoi's, in our DFT code", "nearest_atoms_of_the_replaced_atom_Å": {"O": [1.84, 1.84]}, "by_charge": {"+1": {"is_settled": false, "nearest_atoms_Å": {"O": [1.88, 1.89]}, "guest_off_its_site_Å": 0.69, "largest_move_of_a_host_atom_Å": 0.29, "the_cell's_moment_μB": 0, "highest_filled_orbital": {"eV": -0.06, "percent_on_the_guest": 6}, "lowest_empty_orbital": {"eV": 2.46, "percent_on_the_guest": 31}}, "0": {"is_settled": false, "nearest_atoms_Å": {"O": [2.1, 2.13], "Cu": [2.49]}, "guest_off_its_site_Å": 0.14, "largest_move_of_a_host_atom_Å": 0.56, "the_cell's_moment_μB": 1, "moment_on_the_guest_μB": 0.23, "highest_filled_orbital": {"eV": 1.34}, "lowest_empty_orbital": {"eV": 2.73, "percent_on_the_guest": 24}}, "-1": {"is_settled": false, "nearest_atoms_Å": {"O": [1.71, 1.92]}, "guest_off_its_site_Å": 0.43, "largest_move_of_a_host_atom_Å": 1.71, "the_cell's_moment_μB": 0, "highest_filled_orbital": {"eV": 0.88, "percent_on_the_guest": 6}, "lowest_empty_orbital": {"eV": 2.63, "percent_on_the_guest": 22}}}}}, "structure": {"host": {"relaxed_in": "r²SCAN", "relaxed_by": "our DFT code", "origin_choice": 2, "cell": {"a": 4.247}, "sites": [["Cu", "4b", 0, 0, 0], ["O", "2a", 0.25, 0.25, 0.25]], "starting_structure": "a measured one from the Crystallography Open Database"}, "defect_in_r²SCAN": {"supercell_vectors_Å": [[0.0, -4.247, -8.493], [-8.493, 0.0, 4.247], [-4.247, 8.493, 0.0]], "the_16_nearest_atoms_from_the_guest_by_charge_Å": {"+1": [["O", 1.64, 0.63, 0.96], ["O", -0.46, -1.51, -1.23], ["Cu", -1.81, 1.93, -0.07], ["Cu", -1.69, -0.34, 2.04], ["Cu", 0.48, 1.75, -2.14], ["Cu", 0.71, 1.81, 2.09], ["Cu", -1.62, -0.51, -2.31], ["Cu", -1.58, -2.56, -0.2], ["O", -2.77, 0.76, 1.01], ["O", -0.57, 2.86, -1.11], ["Cu", 2.7, 1.77, -0.01], ["Cu", 0.5, -2.48, 2.04], ["O", -0.58, -1.4, 3.06], ["Cu", 2.73, -0.38, 2.04], ["Cu", 2.65, -0.37, -2.23], ["Cu", 0.57, -2.57, -2.31]], "-1": [["O", -0.21, -0.7, 1.6], ["O", -1.38, -1.37, -0.83], ["Cu", 1.85, 1.82, 0.57], ["Cu", 1.76, -0.44, -2.03], ["Cu", 1.74, 0.13, 2.24], ["Cu", 0.08, 1.87, 2.16], ["Cu", -0.45, 1.81, -2.22], ["Cu", -2.38, 1.77, 0.15], ["Cu", 1.82, -2.61, 0.12], ["Cu", -0.44, -2.45, -2.02], ["Cu", -2.51, -0.43, -1.96], ["O", 0.66, 0.61, -3.12], ["O", 2.85, -1.48, -0.92], ["O", -1.47, 2.84, -1.06], ["Cu", -2.41, -0.52, 2.49], ["Cu", -2.46, -2.51, 0.15]]}}}, "notes": {"on all the methods": ["Charges from +3 to −1 were calculated, in a supercell of 54 atoms whose images lie 9.5 Å apart. There, at one mean-value k-point, away from Γ, VASP relaxed 51 defect structures with PBEsol, and then, with r²SCAN, the best at each charge that the defect held. A relaxation stops, often at its first step in the second functional, once it is predicted to gain under 4 meV more in the first or 8 meV in the second (16 after its first step), and that gain is counted. One that runs out of steps may have up to 50 meV left. The size correction (after Kumagai and Oba) uses a static permittivity of 9.2. Of the structures in PBEsol, 28 began from random distortions, at charges of +1, 0 and −1, and one of these came to no usable end. Where PBEsol left other forms near the best there, the lowest few were relaxed in r²SCAN too. That stage, with its finds carried to nearby charges, lowered the first supercell's own state by 0.05 eV at 0 and 0.27 eV at −1. Since the first supercell's size can decide between close structures, one more of them, at a charge of +1, was relaxed in r²SCAN in a larger one too. No clearly lower state came of that.", "Only the nearest neighbours are listed, so longer bonds may be left out.", "Every value leaves out spin–orbit coupling, which in r²SCAN narrows the host's gap by 0.09 eV (11%).", "The host was relaxed with its symmetry kept. On a coarser k-mesh that both codes took, VASP's gap with the supercell's PAW files differs from our DFT code's in HSE06 by +0.007 eV (+0.4%), and in DD-RSH-CAM by +0.018 eV (+0.8%).", "DD-RSH-CAM's share of exact exchange comes from the electronic permittivity in r²SCAN, and wasn't made self-consistent. Fitted to the screening in the random-phase approximation on r²SCAN's bands, its inverse range is 1.37 Å⁻¹.", "The search can still miss a lower structure. In 91 settled defects of a random sample, twelve further random starting structures at each charge that they held lowered the least energy at some Fermi level by over 0.1 eV in 11, in r²SCAN's first supercell. The median of those falls was 0.4 eV (17% of the gap), and the largest 1.9 eV. Counting unstable charges too, 27 of 424 states fell by over 0.1 eV. This record's values include no such further random structures.", "At a charge of 0 and −1, the stage with random starts replaced the search's earlier state, for a gain of under 0.5 eV. That earlier state didn't go on to any larger supercell or hybrid, where it could be the lower. ", "To scale any error here, 0.1 eV is 4.9% of this crystal's gap in HSE06. The tests and other runs of ours that the methods' notes cite mostly used earlier builds of the programs."], "on r²SCAN": ["Aligned by the mean electrostatic potential, HSE06's valence-band top lies 0.82 eV below r²SCAN's, and its conduction-band bottom 0.42 eV above r²SCAN's, whose gap is 0.79 eV with the supercell's settings. Unless it is said below, a deep level stays put while those edges move, so its depth changes by that edge's shift.", "With r²SCAN, VASP also relaxed the states that are stable or nearly so in a larger supercell, of 120 atoms whose images lie 12.7 Å apart, and corrected them likewise. That changed their energies by −0.04 eV at +1, +0.03 eV at 0 and +0.04 eV at −1. The results include those changes, while the structures and the relaxation that follows a capture are the first cell's. Any other charge takes the change of the nearest one that was repeated. Counting from the valence-band top, the first cell alone gave (+1/−1) at 1.31 eV.", "The level (+1/−1) takes more than one electron at once (negative U), and there the charge 0 lies 0.10 eV higher.", "At a charge of +1, it has 2 O at 2.00 Å, where Cu had 2 O at 1.84 Å, and lies 0.6 Å off the site. At a charge of −1, it has 2 O at 1.76 to 2.11 Å, where Cu had 2 O at 1.84 Å, and lies 0.6 Å off the site, and one O atom has moved 1.7 Å off its site.", "These energies put the crystal 34 meV per atom above its competing phases of other formulas, so it is taken as level with them, which narrows the chemical potentials' range or fixes them.", "At a charge of −1 the defect can capture a hole from the valence-band top, which frees 1.25 eV. Its luminescence isn't settled, since with the atoms held the charge of 0 didn't stay on the defect, so these numbers are only for information. The atoms then rearrange, by 16.0 amu^½ Å in mass-weighted distance, and give 0.04 eV to phonons, so the emission peaks at 1.20 eV. An atom moves by 1.5 Å or more, even to the nearest copy of the final structure. They relax too little within the cell for the phonons' energy to be told from noise, but by a classical estimate the band is 0.11 eV wide at half its height at 300 K. As it came, that energy is 62 meV, for a Huang–Rhys factor of 0.7, which is only for information. The two states' parabolas cross 8.1 eV up, which is the classical barrier to capture without light. Any error in HSE06's gap passes into these energies. This capture is at the level (0/−1), 1.25 eV above the valence-band top and 0.79 eV below the conduction-band bottom. That isn't among the levels above, since the state at a charge of 0 misses being stable by 0.10 eV where it comes nearest. In that state, with one unpaired electron and 44% of the atoms' spin on one Ge and two Cu, it has 2 O at 2.12 Å and 1 Cu at 2.29 Å, where Cu had 2 O at 1.84 Å, and one Cu atom has moved 0.9 Å towards the defect's site.", "O₂ is taken as no richer than at 1000 K and 1 bar, and all else is at 0 K.", "The chemical potentials rest on energies at 0 K in r²SCAN, by our DFT code, of the elements, the host and any competing phases, each relaxed within its symmetry and searched for lower magnetic states in small cells. Those phases were picked from lists of known and predicted crystals by earlier calculations and learned potentials' estimates, so one may have been missed. Unmeasured cells that seem to be only the host with a little of the guest weren't counted.", "Between the charges +1 and −1 this Ge's Bader charge changes by only 0.04 e, so the carriers that make that difference probably lie mostly on the host's atoms."], "on HSE06": ["Our DFT code then relaxed the perfect cell and three of the defect's structures in HSE06, on the same lattice. The perfect cell's atoms moved by up to 0.01 Å, which gained 0.01 eV, and the defect's structures were given the same moves beforehand. The valence-band top is the perfect cell's highest level, moved by HSE06's step from its k-point to the true top, and the gap of 2.0 eV is HSE06's by our DFT code.", "At each structure's end our DFT code searched for a lower electronic state, with the net spin free. The atoms were held in that search, so it can miss a state that is lower only once they have moved. For the states that count it found none more than 0.03 eV lower.", "With r²SCAN, VASP also relaxed the states that are stable or nearly so in a larger supercell, of 120 atoms whose images lie 12.7 Å apart, and corrected them likewise. That changed their energies by −0.04 eV at +1, +0.03 eV at 0 and +0.04 eV at −1. HSE06 wasn't run in that cell, and its energies at those charges are given the same changes. Any other charge takes the change of the nearest one that was repeated.", "As the Fermi level rises through the gap, the defect's charge goes from +1 to −1. (+1/−1) lies 1.40 eV above the valence-band top and 0.63 eV below the conduction-band bottom. It takes more than one electron at once, but there the charge 0 lies 0.03 eV higher, so near that a negative U isn't shown.", "Counting from the valence-band top, the study from r²SCAN's energies, in the same gap, has (+1/−1) at 1.35 eV.", "At a charge of +1, it has 2 O at 1.95 Å, where Cu had 2 O at 1.84 Å, and lies 0.7 Å off the site. At a charge of −1, it has 2 O at 1.73 to 2.03 Å, where Cu had 2 O at 1.84 Å, and lies 0.5 Å off the site, and one O atom has moved 1.7 Å off its site.", "The defect's own relaxation in HSE06 gained 0.06 eV at +1, 0.07 eV at 0 and 0.11 eV at −1.", "The following capture's numbers are only for information, and aren't settled, since one of its two states isn't counted as stable. At a charge of −1 the defect can capture a hole from the valence-band top, which frees 1.37 eV. The atoms then rearrange, by 14.5 amu^½ Å in mass-weighted distance, and give 0.40 eV to phonons, so the emission peaks at 0.97 eV. An atom moves by 1.5 Å or more, even to the nearest copy of the final structure. By the forces that set off that motion, the phonons' mean energy is 23 meV, and so the Huang–Rhys factor is 17. That makes the band 0.23 eV wide at half its height in the cold, and 0.35 eV at 300 K. The two states' parabolas cross 0.59 eV up, which is the classical barrier to capture without light. Any error in HSE06's gap passes into these energies. This capture is at the level (0/−1), 1.37 eV above the valence-band top and 0.66 eV below the conduction-band bottom. That isn't among the levels above, since the state at a charge of 0 misses being stable by 0.03 eV where it comes nearest. In that state, with one unpaired electron and 52% of the atoms' spin on one Ge and two Cu, it has 2 O at 2.09 Å and 1 Cu at 2.37 Å, where Cu had 2 O at 1.84 Å, and one Cu atom has moved 0.8 Å towards the defect's site."], "on DD-RSH-CAM": ["Our DFT code then relaxed the perfect cell and four of the defect's structures in DD-RSH-CAM, on the same lattice. The perfect cell's atoms moved by up to 0.01 Å, which gained 0.01 eV, and the defect's structures were given the same moves beforehand. The valence-band top is the perfect cell's highest level, moved by DD-RSH-CAM's step from its k-point to the true top, and the gap of 2.3 eV is DD-RSH-CAM's by our DFT code. DD-RSH-CAM's share of exact exchange falls from 100% at short range to 12% at long range, which is the inverse of the crystal's electronic permittivity, and is half way between at 0.3 Å. In our tests DD-RSH-CAM gives Cu₂O its measured gap, but makes those of CuCl, CuBr and CuI 0.5 to 0.8 eV too wide.", "At each structure's end our DFT code searched for a lower electronic state, with the net spin held, since that search didn't finish in the perfect cell. The atoms were held in that search, so it can miss a state that is lower only once they have moved. For the states that count it found none more than 0.03 eV lower.", "At a charge of 0 the defect was also relaxed from the structure and spin that it has in HSE06, which gave no clearly lower state that it holds tightly.", "With r²SCAN, VASP also relaxed the states that are stable or nearly so in a larger supercell, of 120 atoms whose images lie 12.7 Å apart, and corrected them likewise. That changed their energies by −0.04 eV at +1, +0.03 eV at 0 and +0.04 eV at −1. DD-RSH-CAM wasn't run in that cell, and its energies at those charges are given the same changes. Any other charge takes the change of the nearest one that was repeated.", "As the Fermi level rises through the gap, the defect's charge seems to go from +1 to 0, then −1. (+1/0) isn't settled, and came out 1.59 eV above the valence-band top and 0.76 eV below the conduction-band bottom. (0/−1) isn't settled, and came out 2.14 eV above the valence-band top and 0.21 eV below the conduction-band bottom.", "Counting from the valence-band top, the study from r²SCAN's energies, in HSE06's gap of 2.0 eV, has (+1/−1) at 1.35 eV. That puts (+1/−1) 0.68 eV below HSE06's conduction-band bottom.", "At a charge of +1, it has 2 O at 1.89 Å, where Cu had 2 O at 1.84 Å, and lies 0.7 Å off the site. At a charge of 0, with one unpaired electron, it has 2 O at 2.10 to 2.13 Å and 1 Cu at 2.49 Å, where Cu had 2 O at 1.84 Å. At a charge of −1, it has 2 O at 1.71 to 1.92 Å, where Cu had 2 O at 1.84 Å, and lies 0.4 Å off the site, and one O atom has moved 1.7 Å off its site.", "The defect's own relaxation in DD-RSH-CAM gained 0.16 eV at +1, 0.22 eV at 0 and 0.30 eV at −1.", "The following capture's numbers are only for information, and aren't settled, since its level isn't. At a charge of 0 the defect can capture a hole from the valence-band top, which frees 1.59 eV. The atoms then move, by 10.3 amu^½ Å in mass-weighted distance, and give 0.73 eV to phonons, so the emission peaks at 0.86 eV. Of that relaxation, 0.05 eV is the correction for the cell's size, mostly for the ions' polarisation beyond it. The motion and its forces are only those within the cell. By the forces that set off that motion, the phonons' mean energy is 28 meV, and so the Huang–Rhys factor is 26. That makes the band 0.34 eV wide at half its height in the cold, and 0.48 eV at 300 K. The two states' parabolas cross 0.25 eV up, which is the classical barrier to capture without light. Any error in DD-RSH-CAM's gap passes into these energies."]}, "run_times": ["HSE06 single point, with a search for lower states, in our DFT code, 2 runs (54 atoms): 329 to 346 s each on 8 vCPUs (AMD EPYC).", "HSE06 relaxation, with a search for lower states, in our DFT code, 5 runs (54 atoms): 165 to 1,154 s each on 8 vCPUs (AMD EPYC, Intel Xeon).", "HSE06 band edges of the host in our DFT code (6 atoms): 7 s on 16 vCPUs (AMD EPYC).", "DD-RSH-CAM single point, with a search for lower states, in our DFT code, 2 runs (54 atoms): 251 to 2,139 s each on 8 vCPUs (AMD EPYC).", "DD-RSH-CAM relaxation, with a search for lower states, in our DFT code, 7 runs (54 atoms): 234 to 7,906 s each on 8 vCPUs (AMD EPYC, Intel Xeon).", "DD-RSH-CAM band edges of the host in our DFT code (6 atoms): 8 s on 16 vCPUs (AMD EPYC).", "HSE06 single point of a reference in our DFT code, 2 runs (1 to 2 atoms): 20 to 38 s each on 8 vCPUs (AMD EPYC).", "r²SCAN single point, with a search for lower states, in our DFT code, 3 runs (54 atoms): 103 to 176 s each on 8 vCPUs (AMD EPYC, Intel Xeon).", "r²SCAN single point of a reference in our DFT code, 2 runs (1 to 2 atoms): 4 s each on 8 vCPUs (AMD EPYC)."]}